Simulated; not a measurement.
{"formula": "TiPt2Zn2", "space_group": "C2/m", "property": "orbital make-up of the electronic states", "method": {"name": "r²SCAN, with Löwdin's projections of the states", "program": "our DFT code", "known_error": "In our tests on 61 crystals, our DFT code and VASP agreed within 0.05 eV on a centre and 1 point on a share nine times in ten, but another choice of orbitals often changes a share by 10 to 60% of itself, and typically moves a centre by 0.1 eV, or by 0.3 for an early metal's d and 0.7 for a metal's p."}, "notes": ["Our DFT code projects the states on free atoms' orbitals, made orthogonal by Löwdin's method, and our own script averages over energy, so counts and shares are approximate.", "A shell's centre is the mean energy of the middle 80% of its filled states, over all its element's atoms, and its marks are the means around their 10% and 90% points. Its count includes its share of the bonds, so a formally empty shell has one too.", "In our tests against measurement (in arXiv:1505.05245 and arXiv:2007.11150), r²SCAN put the d states of Zn and Cd 1.6 to 3.2 eV too high.", "Energies are from the Fermi level, and states are counted down to −12 eV, or −17 for Ti 3d and Zn 3d. A shell may have gaps between its marks, so its centre is a mean and needn't be a level. Weight in a distant band can pull a mark far out, and the centre too.", "Densities of states are of both spins, and are converged to about 5%, except beside narrow peaks and in dips. Those at the Fermi level are averaged over about 0.1 eV, so beside a steep edge they take in its tail.", "The rest of the states lies in shells that aren't named, such as most elements' outer s, or in no orbital, as between the atoms. Most metals' empty p shells aren't projected on, so their neighbours' counts and shares take in part of that weight.", "These states are calculated without spin–orbit coupling, which would split Pt 5d."], "structure": {"cell": {"a": 8.415, "b": 3.885, "c": 6.118, "beta": 132.91}, "sites": [["Ti", "2a", 0, 0, 0], ["Pt", "4i", 0.4102, 0, 0.1961], ["Zn", "4i", 0.1921, 0, 0.5997]], "relaxed_in": "r²SCAN", "starting_structure": "a calculated one from the Alexandria database"}, "values": {"filled_shells": {"Ti 3d": {"electrons_per_atom": 3.0, "centre_eV": -2.85, "lower_mark_eV": -6.2, "upper_mark_eV": -0.5}, "Pt 5d": {"electrons_per_atom": 9.1, "centre_eV": -4.11, "lower_mark_eV": -6.3, "upper_mark_eV": -2.2}, "Zn 3d": {"electrons_per_atom": 10.0, "centre_eV": -7.94, "lower_mark_eV": -8.3, "upper_mark_eV": -7.1}}, "states_at_the_fermi_level_per_eV_per_atom": 0.46, "mean_states_per_eV_per_atom_in_ranges_from_the_fermi_level": {"−1.5 to 0 eV": 0.34, "−0.3 to 0 eV": 0.35, "0 to 0.3 eV": 0.66, "0 to 1.5 eV": 0.92}, "shares_at_the_fermi_level_percent": {"Ti 3d": 51, "Pt 5d": 19, "Zn 3d": 1, "the rest": 29}, "states_at_the_fermi_level_per_eV_per_atom_of_its_element": {"Ti 3d": 1.16, "Pt 5d": 0.22, "Zn 3d": 0.011}}, "ground_state": {"method": "r²SCAN", "program": "our DFT code", "energy_above_hull_meV_per_atom": 79, "magnetic_order": "none"}, "notes_on_the_results": {"notes": ["Within 1.5 eV of the Fermi level the density of states, per eV and atom and averaged over about 0.1 eV, is highest (1.21) at +0.50 eV. Within 1.5 eV of the Fermi level it is lowest (0.21) at −0.40 eV."]}, "run_times": {"this_property": ["Our DFT code, r²SCAN single point with density of states (5 atoms, 11×11×11 k-mesh, 20×20×20 k-mesh for the density of states): 31 s on 16 vCPUs (AMD EPYC)."]}}